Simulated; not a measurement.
{"formula": "Sc5Co4Au", "space_group": "P4/mmm", "property": "Bader charges", "method": {"name": "r²SCAN, with Bader's analysis of the density", "program": "our DFT code", "known_error": "In our tests on over 100 crystals, our DFT code's and VASP's mean charges of an element differed by 0.01 e in the median, and by about 0.3 e at most, in perchlorates, where our DFT code's match a calculation with all the electrons."}, "notes": ["Sites are numbered by element in the order of the structure's list, and are given only where an element's atoms differ by 0.05 e or more.", "A Bader charge is not an oxidation state: in a salt it's usually smaller, and in an alloy it also counts how the atoms share the space.", "Our own script averages the atoms' charges, and gives any maximum of the density on a bond between two like atoms of a non-metal or metalloid to those atoms.", "Electrons between the atoms, as in an electride, count as an atom's unless the density has a maximum there.", "The values leave out spin–orbit coupling.", "The remaining notes are on the crystal's structure and ground state.", "r²SCAN puts the magnetic metals Cr, Fe and Co too low in energy beside many of their compounds, so one that has been made can seem unstable, most of all where that element is among its competing phases.", "r²SCAN can give a metal moments that are too large, or that the real one lacks, and can choose the wrong order."], "caution": "The crystal's structure or ground state is in some doubt; see the notes after the results.", "values": {"mean_charges_e": {"Sc": 1.46, "Co": -1.45, "Au": -1.46}, "charges_of_unlike_sites_e": {"Sc1": 1.43, "Sc2": 1.43, "Sc3": 1.49}, "mean_basin_volumes_Å3": {"Sc": 10.9, "Co": 20.7, "Au": 26.0}}, "structure": {"cell": {"a": 3.169, "c": 16.251}, "sites": [["Sc", "1a", 0, 0, 0], ["Sc", "2g", 0, 0, 0.1918], ["Sc", "2g", 0, 0, 0.3841], ["Co", "2h", 0.5, 0.5, 0.0968], ["Co", "2h", 0.5, 0.5, 0.2923], ["Au", "1d", 0.5, 0.5, 0.5]], "relaxed_in": "r²SCAN", "starting_structure": "a calculated one from the Open Quantum Materials Database"}, "ground_state": {"method": "r²SCAN", "program": "our DFT code", "energy_above_hull_meV_per_atom": 4, "magnetic_order": "antiferromagnetic", "kind_of_order_is_decided_in_this_method": false}, "notes_on_the_results": {"notes": ["The remaining notes are on the crystal's structure and ground state.", "The magnetic order is undecided, since the lowest states are too close to rank with confidence.", "A further run with spin–orbit coupling ended with markedly other moments than the ground state's, which may or may not be the coupling's doing."]}, "run_times": {"this_property": ["Our DFT code, r²SCAN single point with Bader charges (20 atoms, 256 k-points, spin-polarised): 48 s on 16 vCPUs (AMD EPYC)."]}}